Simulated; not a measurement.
{"formula": "SrAl2O4", "space_group": "P6_3", "property": "quasiparticle band gap", "method": {"name": "G₀W₀ from r²SCAN, without phonons or spin–orbit coupling, but for the values that name the coupling", "program": "dft", "known_error": "In our tests on 11 crystals to which it gave over 7 eV, G₀W₀ from r²SCAN missed the measured band gap by 0.45 eV on average and by up to 0.9, and was too wide in all five oxides and too narrow in three of four fluorides."}, "notes": ["For the gap with spin–orbit coupling, each band edge is moved as the coupling moves it in r²SCAN.", "Excitons absorb light below this gap: by some tens of meV in a covalent semiconductor, by up to several tenths of an eV in an oxide, and by 1 to 4 eV where molecular ions or separate groups, such as NO₂⁻ or VO₄³⁻, hold them.", "The DFT code gives the quasiparticle levels, and our own scripts extrapolate them in plane waves and k-points and interpolate them onto a denser mesh of k-points.", "The remaining notes are on the crystal's structure and ground state.", "A real form can lie above another if it is made at high pressure or temperature. DFT can also misrank two forms, as r²SCAN puts rutile above anatase, and hcp Co above bcc."], "caution": "The crystal's structure or ground state is in some doubt; see the notes after the results.", "structure": {"cell": {"a": 8.905, "c": 8.401}, "sites": [["Sr", "2a", 0, 0, 0], ["Sr", "2b", "1/3", "2/3", 0.0163], ["Sr", "2b", "1/3", "2/3", 0.478], ["Al", "6c", 0.016, 0.3391, 0.3122], ["Al", "6c", 0.0201, 0.3364, 0.7045], ["O", "6c", 0.0935, 0.5514, 0.2397], ["O", "6c", 0.0948, 0.3677, 0.5079], ["O", "6c", 0.1113, 0.231, 0.2202], ["O", "6c", 0.2081, 0.418, 0.8214]], "relaxed_in": "r²SCAN", "starting_structure": "a calculated one from the Materials Project"}, "values": {"band_gap_eV": 7.19, "gap_type": "direct", "valence_top_at": "Γ", "conduction_bottom_at": "Γ", "least_direct_gap_eV": 7.19, "numerical_error_eV": 0.1, "quasiparticle_weight_at_valence_top": 0.8, "quasiparticle_weight_at_conduction_bottom": 0.87, "gap_between_the_same_states_in_r²SCAN_eV": 4.8, "gap_between_the_same_states_with_bare_exchange_eV": 13.9, "band_gap_with_spin_orbit_eV": 7.19, "least_direct_gap_with_spin_orbit_eV": 7.19}, "measured": ["Measured on SrAl2O4 (P21): band gap 6.5 eV.", "Measured on SrAl2O4 (P21): optical gap 6.5 eV (onset of fundamental absorption in VUV spectra)."], "ground_state": {"method": "r²SCAN", "program": "dft", "energy_above_hull_meV_per_atom": 7, "band_gap_eV": 4.8, "magnetic_order": "none"}, "notes_on_the_results": {"notes": ["On 12 k-points, with the screening and the empty bands cut off at 100 eV, G₀W₀'s gap is an unconverged 6.57 eV. Extrapolating the mesh, from 8 and 12 points, changes that by −0.01 eV. Extrapolating the basis, by runs with harder PAW files and cutoffs of up to 260 eV on a coarser mesh, and by a remainder that is fitted to higher cutoffs in small cells, changes it by +0.63 eV. The numerical error is about ±0.10 eV, mostly from the basis.", "Spin–orbit coupling changes r²SCAN's gap by under 0.02 eV.", "The remaining notes are on the crystal's structure and ground state.", "The crystal lies 7 meV per atom above another structure of this formula, a measured one (COD 2002284) in space group P2_1."]}, "run_times": {"this_property": ["G₀W₀@r²SCAN quasiparticle energies with their ground state, 3 runs (42 atoms): from 38 s (2×2×2 k-mesh, 1,430 bands, 100 eV screening cutoff) to 74 s (12 k-points, 1,430 bands, 100 eV screening cutoff) on 16 vCPUs (AMD EPYC), summing to 2.6 min.", "G₀W₀@r²SCAN quasiparticle energies with their ground state, 2 runs (42 atoms, 1 k-point): 37 s (1,430 bands, 100 eV screening cutoff) and 79 s (1,577 bands, 105 eV screening cutoff) on 4 vCPUs (AMD EPYC).", "G₀W₀@r²SCAN quasiparticle energies with their ground state (42 atoms, 1 k-point, 5,660 bands, 260 eV screening cutoff): 43 s on 60 vCPUs (AMD EPYC).", "r²SCAN single point with band energies, 2 runs (42 atoms, 3×3×3 k-mesh): 25 s (bands at 2 k-points) and 25 s (bands at 1 k-point) on 4 vCPUs (AMD EPYC).", "r²SCAN+SOC single point with band energies (42 atoms, 3×3×3 k-mesh, with a search for the band edges over many further k-points): 39 s on 16 vCPUs (AMD EPYC).", "Together these used 1.8 vCPU-hours."]}}